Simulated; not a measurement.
{"formula": "Bi2WO6", "space_group": "Cmc2_1", "property": "Seebeck coefficient against doping and temperature", "of": {"carriers": "electrons"}, "method": {"name": "Boltzmann equation at a constant relaxation time, on r²SCAN's bands with spin–orbit coupling", "program": "The DFT code and BoltzTraP2 26.3.1", "known_error": "In our only tests with gaps over 1 eV in r²SCAN, on three oxides and TiCoSb, whose gaps reach 2.2 eV, it fell short of all 14 measured coefficients, typically by a third. Our checks add no k-points between the lines that a note describes, so a value can occasionally be off by several times what they show, above all where many bands cross near an edge, as in a supercell."}, "notes": ["Each mass is that of one parabolic band with as many electrons and the same conductivity or Seebeck coefficient.", "While one sign of carrier conducts, the coefficient depends on how the relaxation time changes with energy, and not on its length. The second set of values has scattering in proportion to the density of states, which in doped crystals missed measurements by more, nearly always falling short, and sometimes had the wrong sign.", "The highest power factor is sought among the dopings of 10¹⁷ to 10²¹ per cm³ that give the coefficient the carriers' own sign, and leave the Fermi level within 0.5 eV of the gap.", "Doping only moves the Fermi level in the static crystal's bands, which is crude at 10²¹ per cm³. Phonon drag and polarons are left out, and whether the crystal can be so doped or so heated isn't calculated.", "The remaining notes are on the crystal's structure and ground state.", "With spin–orbit coupling a gap in r²SCAN is usually too narrow, so it needn't be nearer the real one than the gap without."], "caution": "Some of these results are doubtful; see the notes after them.", "structure": {"cell": {"a": 16.478, "b": 5.446, "c": 5.477}, "sites": [["Bi", "8b", 0.1728, 0.2444, 0], ["W", "4a", 0, 0.2563, 0.4631], ["O", "4a", 0, 0.0557, 0.7209], ["O", "4a", 0, 0.454, 0.1211], ["O", "8b", 0.111, 0.2389, 0.3927], ["O", "8b", 0.2499, 0.4963, 0.2085]], "relaxed_in": "r²SCAN", "starting_structure": "a calculated one from the Open Quantum Materials Database"}, "values": {"net_doping_per_cm3": [1e+18, 1e+19, 1e+20, 1e+21], "seebeck_coefficient_microvolt_per_K": {"300 K": [-537, -339, -145, -30], "600 K": [-603, -405, -209, null], "900 K": [-646, -448, -252, null]}, "seebeck_coefficient_with_scattering_by_density_of_states_microvolt_per_K": {"300 K": [-521, -323, -131, -23], "600 K": [-581, -383, -186, -42], "900 K": [-619, -421, -224, null]}, "seebeck_coefficient_by_axis_microvolt_per_K": {"a": {"300 K": [null, null, null, null], "600 K": [null, null, null, null], "900 K": [null, null, null, null]}, "b": {"300 K": [-533, -335, -140, -28], "600 K": [-594, -396, -200, null], "900 K": [-636, -437, -241, null]}, "c": {"300 K": [-540, -342, -149, -32], "600 K": [-609, -411, -215, -61], "900 K": [-653, -454, -258, null]}}, "conductivity_over_relaxation_time_1e18_per_ohm_m_s": {"300 K": [0.032, 0.32, 3.1, 21], "600 K": [0.029, 0.29, 2.8, 21], "900 K": [0.026, 0.26, 2.5, null]}, "conductivity_over_relaxation_time_by_axis_1e18_per_ohm_m_s": {"a": {"300 K": [null, null, null, null], "600 K": [null, null, null, null], "900 K": [null, null, null, null]}, "b": {"300 K": [0.041, 0.41, 3.9, 22], "600 K": [0.035, 0.35, 3.3, 22], "900 K": [0.03, 0.3, 2.9, null]}, "c": {"300 K": [0.056, 0.56, 5.4, 42], "600 K": [0.052, 0.52, 5.1, 42], "900 K": [0.048, 0.48, 4.7, 41]}}, "fermi_level_above_the_conduction_band_bottom_eV": {"300 K": [-0.1, -0.04, 0.03, 0.26], "600 K": [-0.25, -0.13, 0.0, 0.26], "900 K": [-0.42, -0.24, -0.05, 0.25]}, "conductivity_mass_in_electron_masses": {"300 K": [0.87, 0.87, 0.91, 1.3], "600 K": [0.97, 0.98, 1.0, 1.3], "900 K": [1.1, 1.1, 1.1, null]}, "seebeck_mass_in_electron_masses": {"300 K": [1.4, 1.4, 1.2, 1.0], "600 K": [1.2, 1.2, 1.1, null], "900 K": [1.1, 1.1, 1.1, null]}, "highest_power_factor_over_relaxation_time_1e10_W_per_m_K2_s": {"300 K": 6.7, "600 K": null, "900 K": null}, "doping_at_that_power_factor_per_cm3": {"300 K": 7e+19, "600 K": null, "900 K": null}, "seebeck_coefficient_at_that_power_factor_microvolt_per_K": {"300 K": -170, "600 K": null, "900 K": null}, "gap_of_these_bands_eV": 2.63}, "ground_state": {"method": "r²SCAN", "program": "dft", "energy_above_hull_meV_per_atom": 6, "magnetic_order": "none"}, "notes_on_the_results": {"notes": ["The bands have a gap of 2.63 eV, against a gap of 2.77 eV without spin–orbit coupling.", "Within 0.3 eV of their bottom, the conduction bands have minima at a point near k = (0, 0.17, 0) (2 valleys, in one spin–orbit branch). Here k is in the reciprocal axes of the conventional cell. Valleys with a barrier of under 15 meV between them count as one. Where the coupling parts the spins, a valley that is named for a point may lie beside it. Where two bands cross, the interpolation can make the crossing look like a valley.", "The sums count the calculated bands' states within 1.2 eV of the band edges, with BoltzTraP2's limit on the Fermi function's argument (fd._FD_XMAX) set to 60. For the second set, our script finds the mean squared velocity at each energy in bins of 0.005 meV, on up to eight randomly shifted k-meshes.", "BoltzTraP2 interpolated the bands from 2,931 k-points that symmetry leaves distinct, and misses further points near the edges by about 2 meV. The crystal's lattice planes lie up to 8.2 Å apart, so each k-point near a band edge was put on a line of 16 across the zone, at right angles to those planes. As a check, the sums were repeated with lines of half as many, and with a Fourier series that is smoother from one line to the next, each time with other random shifts. That changes the given tables of Seebeck coefficients and conductivities by 5% or less, with a coefficient's size taken as at least 86 μV/K and at most 500. Any that it changes by over 5%, or doesn't give, is null, as is an axis's coefficient wherever its conductivity is. So is any mass or power factor that rests on one, or itself changes by over 10%, or whose best doping isn't settled.", "The values without an axis are for grains of all orientations side by side. It can conduct under 5% as well along a as it does at best, so the coefficient there is of little use.", "The remaining notes are on the crystal's structure and ground state.", "The crystal's relaxation began in space group P2_1 with 18 atoms in the primitive cell, and ended within 0.03 Å of the higher symmetry of space group Cmc2_1.", "The crystal lies 6 meV per atom above another structure of this formula, a measured one (COD 2108252) in space group Pca2_1.", "Without spin–orbit coupling, a wide gap in r²SCAN of an oxide of Bi is typically within about 10% of the measured edge of absorption."]}, "run_times": {"this_property": ["r²SCAN+SOC single point with band energies, 3 runs (18 atoms, 36 k-points): from 31 s (bands at 56 k-points) to 71 s (bands at 207 k-points) on 16 vCPUs (AMD EPYC), summing to 2.9 min.", "r²SCAN+SOC single point with band energies, 11 runs (18 atoms, 36 k-points): from 87 s to 5.4 min (both of those: bands at 230 k-points) on 16 vCPUs (Intel Xeon), summing to 41 min.", "BoltzTraP2, band interpolation and Boltzmann transport, 3 runs (18 atoms, 32 bands): from 56 s (1,471 irreducible k-points) to 2.1 min (2,931 irreducible k-points) on 4 vCPUs, summing to 4.5 min.", "BoltzTraP2, band interpolation and search for valleys (18 atoms, 32 bands, 404 irreducible k-points): 5 s on 4 vCPUs (AMD EPYC).", "Together these used 12 vCPU-hours."]}}